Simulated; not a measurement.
{"formula": "Ti5TaRh4", "space_group": "P4/mmm", "property": "optical response and colour of a metal", "method": {"name": "r²SCAN", "program": "dft", "known_error": "In our tests on 21 metals, its reflectance near 633 nm missed the measured one by 4 percentage points in the median, but by 19 to 28 in copper, TiN and AuAl₂, and in an earlier test by 38 in VN."}, "notes": ["The spectrum is that of independent particles, without local fields or spin–orbit coupling. The free electrons' damping isn't calculated, but taken as 0.1 eV. The transitions between bands are smeared by 0.1 eV, and their lifetimes, which would smooth peaks and dips, are left out.", "A reflectance is a flat surface's at normal incidence, and the colour is that of its mirror reflection in daylight. They and ε are means over polarisations. The film is free-standing and has that mean ε, and the sunlight is AM1.5G. The sphere is far smaller than the wavelength, and a value for a range is a mean over photon energy. The dip is the lowest clear local minimum from 390 to 750 nm, and its place is only rough.", "The lowest plasmon is taken as the first energy at which ε₁ rises through zero with an ε₂ under 2, or under 5 if that zero is sharp. The strongest peak of energy loss can lie far higher. Over 8 eV ε₁ often grazes zero, so the plasmon can be many eV wide, and another zero could have counted. Its energy hasn't been tested against measurement."], "values": {"unscreened_plasma_energy_of_free_electrons_eV": 4.48, "least_unscreened_plasma_energy_over_polarisations_eV": 2.01, "polarisation_of_plasmon_and_onset": "across c", "lowest_plasmon_eV": 11.96, "interband_onset_eV": null, "reflectance_percent": {"450 nm": 47, "550 nm": 46, "633 nm": 48, "650 nm": 49}, "permittivity_at_633_nm": {"ε1": 1.8, "ε2": 16}, "dip_in_reflectance": {"wavelength_nm": 480, "reflectance_percent": 45}, "interband_ε2": {"0.5 eV": 82, "0.75 eV": 54, "1 eV": 39, "1.25 eV": 31, "1.5 eV": 21, "2 eV": 16, "3 eV": 19, "5 eV": 11}, "colour_CIELAB": {"L*": 74, "a*": 3, "b*": 0, "C*": 3}, "sunlight_absorbed_by_an_opaque_piece_percent": 40, "daylight_through_a_10_nm_film_percent": 28, "width_of_hyperbolic_range_eV": 0.0, "absorption_of_a_small_sphere_in_water_um2_per_um3": {"400 to 700 nm": 12, "700 to 1350 nm": 5.4}, "mean_interband_ε2_from_800_to_2500_nm": 43}, "structure": {"cell": {"a": 3.128, "c": 15.575}, "sites": [["Ti", "1a", 0, 0, 0], ["Ti", "2g", 0, 0, 0.1931], ["Ti", "2g", 0, 0, 0.3898], ["Ta", "1d", 0.5, 0.5, 0.5], ["Rh", "2h", 0.5, 0.5, 0.0967], ["Rh", "2h", 0.5, 0.5, 0.2878]], "relaxed_in": "r²SCAN", "starting_structure": "a calculated one from the Alexandria database"}, "ground_state": {"method": "r²SCAN", "program": "dft", "energy_above_hull_meV_per_atom": 40, "magnetic_order": "none"}, "notes_on_the_results": {"notes": ["The free electrons' plasma energy is 4.48 eV (5.3 across c and 2.0 along c). The plasmon is given for light polarised across c, where the crystal conducts best. That polarisation's ε₁ first rises through zero at 1.93 eV, but with an ε₂ of 14 that is too damped to count as a plasmon. The lowest zero that is sharp, or has little loss, is the plasmon at 11.96 eV.", "Up to 8 eV, the mean ε₂ of the transitions between bands has a local peak of 24 at 3.5 eV. For light polarised across c, the ε₂ of the transitions between bands is already over 1 at 0.3 eV, the lowest energy that is looked at, so no onset is given. A clear window, in which it stays under 1 just above the plasmon, is looked for only where the plasmon lies under 5 eV.", "At 633 nm, depending on the polarisation, it reflects 47% across c and 51% along c, a contrast of 4 points.", "The absorption of a small sphere of it in water has no strong, clear peak between 0.5 and 5 eV, but rises to 44 μm² per μm³ by 5 eV. The sphere's plasmon needs ε₁ near −3.5 and a small ε₂.", "From 3.60 eV to 3.80 eV, ε₁ is negative for one polarisation and positive for another, and that is the widest of several such stretches. But to count as hyperbolic it has to be larger in size than ε₂ in both, and no such range is 0.05 eV wide. Within that stretch it comes nearest at 3.74 eV, where ε is −1.1 + 23i across c and 1.1 + 23i along c."]}, "run_times": {"this_property": ["r²SCAN single point with independent-particle optics (10 atoms, 392 k-points, 173 bands, k·p interpolation between the k-points): 2.3 min on 4 vCPUs (AMD EPYC)."]}}